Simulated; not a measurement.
{"formula": "CaNiAlSi2", "space_group": "I-4m2", "property": "plasma frequency and Fermi velocity", "method": {"name": "r²SCAN", "program": "The DFT code and BoltzTraP2 26.3.1", "known_error": "In our tests on 28 metals, its plasma frequencies missed the measured ones by 13% in the median and were mostly too high, most of all in the magnets Fe and FeSn, at 1.7 and 2.6 times the measured."}, "notes": ["BoltzTraP2 interpolated the bands from 264 irreducible k-points. The sums over the Fermi surface are at 300 K, without spin–orbit coupling. The plasma frequency is Drude's, unscreened. All electrons are taken to have one mean free path λ, which isn't calculated. Correlations that make electrons heavier are left out."], "values": {"plasma_frequency_eV": 4.32, "rms_fermi_velocity_1e5_m_per_s": 6.9, "resistivity_times_mean_free_path_1e-16_ohm_m2": 18.8, "lowest_plasma_frequency_eV": 3.57, "highest_plasma_frequency_eV": 4.65, "resistivity_times_mean_free_path_along_best_axis_1e-16_ohm_m2": 16.9, "resistivity_times_mean_free_path_along_worst_axis_1e-16_ohm_m2": 24.6}, "structure": {"cell": {"a": 3.981, "c": 10.347}, "sites": [["Ca", "2a", 0, 0, 0], ["Ni", "2c", 0, 0.5, 0.25], ["Al", "2d", 0, 0.5, 0.75], ["Si", "4e", 0, 0, 0.3845]], "relaxed_in": "r²SCAN", "starting_structure": "a calculated one from the Alexandria database"}, "ground_state": {"method": "r²SCAN", "program": "dft", "energy_above_hull_meV_per_atom": 29, "magnetic_order": "none"}, "notes_on_the_results": {"notes": ["The plasma frequency is 4.65 eV in the ab plane and 3.57 along c, with a root mean square of 4.32. On their own k-mesh, these sums have 0.25 states per eV and atom at the Fermi level.", "The resistivity times λ is 16.9 × 10⁻¹⁶ Ω m² in the ab plane and 24.6 along c, with a harmonic mean of 18.8."]}, "run_times": {"this_property": ["r²SCAN single point with band energies, 3 runs (5 atoms, 576 k-points): from 12 s (bands at 89 k-points) to 24 s (bands at 320 k-points) on 4 vCPUs (AMD EPYC), summing to 60 s.", "BoltzTraP2, band interpolation and Boltzmann transport, 2 runs (5 atoms, 3 bands): 7 s (264 irreducible k-points) and 9 s (89 irreducible k-points) on 4 vCPUs (AMD EPYC).", "Together these used 5.1 vCPU-minutes."]}}